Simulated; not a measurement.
{"formula": "Ce2(SeO3)3", "space_group": "Pnma", "property": "magnetic ground state among collinear orders", "method": {"name": "r²SCAN+U (U = 1 eV on Ce)", "program": "dft", "known_error": "On oxides and halides of Ce and uranium we have tested it on only two measured magnets, which are too few to give its error."}, "notes": ["The moments are spins alone, and a site's is that within a sphere whose radius is about 0.4 of its atom's shortest bond.", "The electrons with a U may settle in several states, and this is the lowest that a search found in this cell. The moment on Ce is the spin alone, without the orbital moment, which opposes the spin and is usually larger.", "In our tests on UO₂, CeO₂ and CeF₃, the gap in r²SCAN+U was about 1 to 3 eV too narrow (against the measured gaps in Chen and Kaltsoyannis, J. Phys. Chem. C 126, 11426, 2022; Lukens et al., Chemical Science, 2023; and Itoh et al., Journal of Luminescence, 2009)."], "caution": "Some of these results are doubtful; see the notes after them.", "structure": {"cell": {"a": 8.437, "b": 14.233, "c": 7.038}, "sites": [["Ce", "8d", 0.2013, 0.0637, 0.1827], ["Se", "4c", 0.4598, 0.25, 0.4061], ["Se", "8d", 0.0477, 0.1248, 0.6804], ["O", "4c", 0.1601, 0.25, 0.0709], ["O", "8d", 0.0547, 0.6549, 0.7588], ["O", "8d", 0.0755, 0.0408, 0.8536], ["O", "8d", 0.1147, 0.5731, 0.4124], ["O", "8d", 0.2023, 0.0981, 0.5343]], "relaxed_in": "r²SCAN+U (U = 1 eV on Ce)", "starting_structure": "a calculated one from the Materials Project"}, "values": {"magnetic_order": "ferromagnetic", "kind_of_order_is_decided_in_this_method": false, "net_moment_μB_per_formula_unit": 2.0, "magnetisation_T": 0.11, "site_moments_μB": {"Ce": 0.95}}, "ground_state": {"method": "r²SCAN+U", "program": "dft", "energy_above_hull_meV_per_atom": 0}, "notes_on_the_results": {"notes": ["The lowest orders that were compared lie within 1 meV per magnetic atom of each other, so in this method the crystal would order only below about 10 K, if at all, unless other pairs of spins couple more strongly.", "The magnetic order is undecided, since the lowest states are too close to rank with confidence. One of them has a net moment of 0.5 μB per formula unit, and the values are for another. The pairs that O bridges at over 140° are Ce–O–Ce at 5.30 Å (144°).", "This is the lowest state found from 34 collinear starts. With the full k-points, and relaxed only where that promised a gain, the best other state, in which the share of Ce–Ce pairs that are opposed is 1/4 at 4.04 Å, 1/4 at 4.32 Å, 1/4 at 4.63 Å and 1/4 at 5.30 Å, lies within 0.1 meV per Ce of it."]}}